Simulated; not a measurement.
{"material": "amorphous As₃₁Ge₁₀Se₅₉", "family": "selector and phase-change alloys", "design": {"base": "Se", "second": "Ge", "second_percent": 10, "third": "As", "third_percent": 31, "fourth": null, "fourth_percent": 0}, "nominal_atomic_percent": {"As": 31.0, "Ge": 10.0, "Se": 59.0}, "method": "One cell of this glass, which learned potentials quenched from the melt and DFT then relaxed. One cell's values scatter about the glass's. The melts were cooled under a load, which was chosen to bring six trial glasses near their measured densities. So fast a quench leaves more disorder than a real glass has, and the composition may really crystallise or unmix. VASP then calculated the cells in r²SCAN+rVV10 at one k-point, without spin. A cell counts as relaxed if no force is over 0.15 eV/Å. A learned potential proposes how the ions follow a strain or a field, and directions in which it slides are pinned. That can leave one cell's modulus a fifth too high. The moduli are Voigt's averages, an upper bound. Neighbours are counted within 0.4 Å of the sum of their covalent radii but not across four-membered rings, and their means are over the atoms. The mean bond length averages each kind of bond's median. The formation energy is from the elements' crystals and molecules, whose runs had their own cutoff and k-meshes, with no correction. The electrons' responses are plain r²SCAN's. The spectrum is of independent electrons on a finer mesh, with the empty bands raised by HSE06's shift. Tauc's line is fitted where α is 100,000 to 400,000 per cm. The index is at 1550 nm, from that spectrum alone. The index leaves out the defects' absorption, below the Tauc gap or under 0.25 eV in r²SCAN. A nearly gapless cell's index can be a fifth from the others'.", "check_against_measurements": {"summary": "Against measurements on chalcogenide films and glasses, this method's mean error, and its root-mean-square error in a change, were: density 3% low and 4% (32 cases, and 1 with no value); Young's modulus 14% low and 20% (32 cases); index 7% high and 11% (18 cases); dielectric constant κ 4% high and 24% (8 cases, and 2 with no value); Tauc gap 22% low and 29% (27 cases). Over amorphous materials of all sorts, they were 1% high and 2% for 50 bond lengths, and 1% high and 13% for 53 coordination numbers. Between like materials the Tauc gap did no better than predicting no change. There were too few cases to judge dielectric constant κ. No formation energy or thermal conductivity was compared.", "properties": {"density": {"bar": "met", "least_change_taken_as_resolved": "10%"}, "Young's modulus": {"bar": "missed, with an error in a change of 20%, against a bar of 13% and 44% for predicting no change", "least_change_taken_as_resolved": "22%"}, "refractive index": {"bar": "missed, with an error in a change of 11%, against a bar of 3.5% and 22% for predicting no change", "least_change_taken_as_resolved": "13%"}, "mean bond length": {"bar": "missed, with an error in a change of 2.7% among films, against a bar of 2% and 22% for predicting no change", "least_change_taken_as_resolved": "4%"}, "mean coordination number": {"bar": "missed, with an error in a change of 13% (15% among films), against a bar of 10% and 69% for predicting no change", "least_change_taken_as_resolved": "17%"}}, "failed": {"Tauc gap, between like materials": "an error in a change of 29%, against a bar of 9% and 24% for predicting no change"}}, "atoms_in_the_cell": {"As": 30, "Ge": 10, "Se": 58}, "density_g_per_cm3": 4.349, "youngs_modulus_gpa": 12.548, "mean_coordination": 2.49, "mean_bond_length_angstrom": 2.414, "formation_energy_ev_per_atom": -0.09, "static_dielectric_constant": 10.116, "refractive_index": 2.75, "tauc_gap_ev": 1.472, "bulk_modulus_gpa": 12.553, "shear_modulus_gpa": 4.705, "electronic_dielectric_constant": 7.142, "hse06_gap_between_levels_at_gamma_ev": 1.732, "failures": [], "structure_from_the_learned_potential": {"cubic_cell_side_angstrom": 14.195, "positions_angstrom": {"As": [[0.501, 11.747, 7.152], [11.161, 0.305, 14.116], [0.444, 3.185, 0.031], [7.356, 2.893, 10.686], [11.854, 6.673, 3.338], [4.124, 2.717, 13.387], [10.087, 2.093, 3.356], [3.027, 12.01, 0.838], [10.41, 10.089, 3.91], [12.342, 12.118, 6.267], [0.756, 6.59, 4.768], [6.763, 0.271, 5.241], [10.159, 11.059, 9.313], [4.022, 10.927, 12.993], [8.403, 3.54, 0.767], [6.061, 7.146, 2.877], [11.433, 13.084, 10.039], [1.678, 1.282, 1.227], [11.861, 2.245, 9.928], [0.492, 6.811, 0.825], [0.045, 8.297, 6.437], [3.523, 4.979, 3.525], [3.494, 7.868, 8.352], [4.567, 0.726, 8.062], [1.874, 3.216, 8.928], [13.608, 0.344, 3.712], [8.418, 8.285, 7.865], [9.805, 3.352, 11.325], [1.044, 10.012, 10.07], [8.208, 11.558, 6.163]], "Ge": [[8.681, 9.07, 0.92], [5.874, 6.112, 9.8], [11.965, 5.569, 9.895], [7.068, 5.92, 6.334], [10.441, 11.413, 13.082], [14.067, 12.116, 12.902], [5.36, 9.244, 1.762], [13.616, 7.248, 11.78], [0.623, 1.179, 6.768], [5.233, 14.035, 11.844]], "Se": [[1.645, 13.429, 5.837], [4.994, 3.458, 4.84], [9.862, 5.669, 10.954], [9.055, 13.677, 5.225], [6.532, 4.853, 11.749], [4.893, 5.488, 1.62], [10.961, 12.363, 0.988], [7.324, 10.616, 2.084], [12.555, 7.132, 13.915], [12.835, 5.306, 5.067], [5.932, 12.23, 5.72], [2.271, 4.19, 13.026], [10.484, 0.708, 8.733], [1.134, 1.976, 3.472], [12.425, 10.592, 12.095], [10.83, 7.983, 5.016], [12.611, 11.108, 4.107], [7.89, 6.886, 0.969], [0.731, 11.19, 0.716], [9.131, 6.012, 7.462], [9.828, 4.379, 2.556], [10.944, 9.26, 1.715], [8.089, 11.993, 8.508], [3.905, 7.066, 4.57], [6.795, 8.281, 6.056], [1.398, 8.517, 11.974], [14.08, 8.023, 2.922], [1.529, 10.058, 5.776], [9.751, 13.309, 11.769], [6.817, 1.311, 7.428], [8.916, 9.646, 12.811], [7.025, 8.19, 9.835], [3.655, 6.614, 10.42], [3.287, 10.1, 9.294], [3.855, 2.193, 1.517], [7.057, 1.324, 12.467], [1.984, 3.092, 6.498], [8.392, 1.33, 1.845], [4.097, 2.542, 9.574], [3.568, 10.537, 2.651], [12.271, 7.929, 9.906], [7.1, 4.368, 4.49], [12.114, 1.563, 2.035], [11.841, 3.889, 8.188], [6.021, 12.295, 13.217], [13.322, 0.212, 13.011], [5.066, 13.163, 9.661], [0.228, 4.69, 1.903], [4.875, 8.839, 13.666], [13.856, 4.932, 11.152], [3.108, 0.691, 12.525], [5.522, 4.902, 7.788], [11.474, 10.217, 7.489], [1.369, 12.231, 11.074], [0.542, 1.13, 9.144], [1.241, 7.029, 8.145], [12.687, 1.355, 5.702], [10.429, 3.477, 13.64]]}}, "structure_relaxed_by_dft": {"cubic_cell_side_angstrom": 14.235, "positions_angstrom": {"As": [[0.359, 11.73, 7.208], [11.365, 0.544, 14.2], [0.746, 3.289, 14.199], [7.284, 2.92, 10.227], [12.005, 6.482, 3.528], [4.375, 2.555, 13.475], [10.161, 2.124, 3.11], [3.072, 12.047, 0.748], [10.26, 9.939, 4.052], [12.157, 12.096, 6.439], [1.069, 6.583, 4.707], [6.658, 0.209, 5.195], [10.151, 11.101, 9.468], [3.878, 10.835, 12.889], [9.438, 3.698, 0.219], [6.229, 7.299, 2.768], [11.442, 13.149, 10.075], [1.797, 1.256, 1.191], [11.488, 2.234, 10.164], [0.611, 6.814, 0.877], [0.004, 8.122, 6.369], [3.594, 4.981, 3.556], [3.314, 7.864, 8.41], [4.346, 0.9, 7.845], [1.701, 3.217, 8.906], [13.676, 0.162, 3.651], [8.426, 8.358, 8.191], [9.477, 3.06, 11.517], [0.949, 10.074, 10.192], [8.347, 11.722, 6.215]], "Ge": [[8.714, 9.27, 0.942], [5.773, 6.17, 9.85], [11.887, 5.479, 10.271], [7.186, 6.027, 6.477], [10.568, 11.592, 13.24], [14.123, 12.284, 12.951], [5.366, 9.344, 1.661], [13.624, 7.317, 11.979], [0.555, 1.049, 6.762], [5.048, 13.993, 11.445]], "Se": [[1.606, 13.323, 5.867], [5.135, 3.643, 4.887], [9.808, 5.418, 11.399], [9.01, 13.917, 5.294], [6.439, 4.712, 11.615], [4.906, 5.63, 1.659], [11.114, 12.51, 1.084], [7.275, 10.783, 2.029], [12.655, 7.206, 14.139], [12.746, 5.083, 5.175], [6.028, 12.148, 5.724], [2.694, 4.257, 13.188], [10.368, 0.635, 8.751], [1.232, 1.801, 3.477], [12.495, 10.729, 12.165], [10.854, 7.855, 5.113], [12.356, 11.185, 4.236], [7.879, 7.047, 0.987], [0.716, 11.398, 0.76], [9.084, 6.044, 7.871], [9.971, 4.432, 2.563], [10.908, 9.278, 1.842], [8.083, 12.001, 8.576], [3.51, 7.129, 4.679], [7.03, 8.397, 6.179], [1.336, 8.644, 12.146], [0.113, 8.034, 2.957], [1.319, 10.05, 5.779], [9.82, 13.412, 11.877], [6.68, 1.295, 7.374], [9.063, 9.778, 12.897], [6.847, 8.28, 10.011], [3.551, 6.632, 10.489], [3.146, 10.118, 9.272], [4.019, 2.034, 1.558], [6.979, 1.114, 11.799], [1.78, 3.055, 6.473], [8.793, 1.482, 1.249], [3.979, 2.635, 9.457], [3.522, 10.527, 2.564], [12.095, 7.864, 10.216], [7.27, 4.552, 4.582], [12.418, 1.63, 2.011], [11.773, 3.929, 8.458], [5.897, 12.186, 12.724], [13.492, 0.334, 12.945], [4.537, 13.195, 9.289], [0.411, 4.664, 1.927], [4.894, 8.83, 13.633], [13.97, 5.033, 11.329], [3.104, 0.736, 12.474], [5.421, 5.111, 7.749], [11.46, 10.138, 7.692], [1.404, 12.306, 11.12], [0.519, 1.062, 9.11], [1.019, 7.139, 8.335], [12.683, 1.121, 5.645], [11.648, 3.35, 13.781]]}}, "run_times": ["melt and quench on a learned NEP in LAMMPS, and an anneal on PET-MAD-S 1.6, 6 runs (98 to 102 atoms): 895 to 1,034 s each on 4 vCPUs (AMD EPYC).", "r²SCAN+rVV10 relaxation in VASP, 6 runs (98 to 102 atoms): 306 to 2,054 s each on 16 vCPUs (AMD EPYC, Intel Xeon).", "r²SCAN response to a field in VASP, 4 runs (98 to 102 atoms): 1,314 to 1,904 s each on 16 vCPUs (AMD EPYC, Intel Xeon).", "r²SCAN+rVV10 force constants in VASP, 4 runs (98 to 102 atoms): 556 to 901 s each on 16 vCPUs (AMD EPYC).", "r²SCAN+rVV10 elastic constants in VASP, 6 runs (98 to 102 atoms): 844 to 1,509 s each on 16 vCPUs (AMD EPYC, Intel Xeon).", "HSE06 levels in VASP, 4 runs (98 to 102 atoms): 121 to 249 s each on 16 vCPUs (AMD EPYC, Intel Xeon).", "r²SCAN optical spectrum in VASP, 4 runs (98 to 102 atoms): 295 to 728 s each on 16 vCPUs (AMD EPYC, Intel Xeon)."]}